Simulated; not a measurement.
{"formula": "Sc3Ru2Rh", "space_group": "P4/mmm", "property": "relaxed structure and formation energy", "method": {"name": "r²SCAN", "program": "dft", "known_error": "On alloys and other crystals with few anions or none in our tests, it missed measured formation enthalpies by 0.05 eV per atom and volumes by 1.5% on average. Its competing phases and elements may have used one too. Put on one zero, their energies agreed within 0.13 meV per atom in nine of ten, but about one magnetic run in fifty ended in another state."}, "notes": ["A learned potential took the relaxation's first steps, and DFT finished it. No distortion of lower symmetry was looked for, except any that an order of spins or orbitals brings, so the crystal may be unstable against one.", "The hull is built from a list of measured and predicted phases of these elements, in the same method. Most of those were relaxed by a learned potential and then loosely by DFT, which in a few left the potential's cell as it was.", "In our tests the cohesive energies of 22 transition metals missed by 0.4 eV per atom on average, and a compound carries its elements' errors in proportion.", "The states at the Fermi level are averaged over about 0.1 eV.", "A label such as Sc1 counts that element's sites, in the structure's order.", "The formation energy is relative to hcp Sc (ferromagnetic in r²SCAN, unlike the real metal; the moments lower it by about 40 meV per atom), hcp Ru and fcc Rh."], "caution": "Some of these results are doubtful; see the notes after them.", "values": {"formation_energy_eV_per_atom": -0.757, "energy_above_hull_meV_per_atom": 1, "cohesive_energy_eV_per_atom": 5.78, "band_gap_eV": 0.0, "states_at_fermi_level_per_eV_per_atom": 0.52, "unenhanced_sommerfeld_coefficient_mJ_per_K2_per_mol_of_atoms": 1.23, "density_g_per_cm3": 7.45, "volume_Å3_per_atom": 16.34, "magnetic_order": "none", "dimensions_of_bonding": 3, "is_polar": false, "nearest_neighbours_Å": {"Sc–Ru": 2.74, "Sc–Rh": 2.79}, "neighbours": {"Sc1": "8 Ru at 2.77 Å and 6 Sc (2 at 3.16 and 4 at 3.20 Å)", "Sc2": "4 Ru at 2.74 Å, 4 Rh at 2.79 Å and 6 Sc (1 at 3.16, 4 at 3.20 and 1 at 3.27 Å)", "Ru": "8 Sc (4 at 2.74 and 4 at 2.77 Å), 1 Rh at 3.18 Å and 5 Ru (4 at 3.20 and 1 at 3.22 Å)", "Rh": "8 Sc at 2.79 Å, 2 Ru at 3.18 Å and 4 Rh at 3.20 Å"}, "lowest_mixture_of_other_formulas": [{"formula": "Sc4Ru3Rh", "space_group": "I4/mmm", "share_of_atoms": 0.667, "formation_energy_eV_per_atom": -0.711, "structure_is_from": "Alexandria"}, {"formula": "Sc2RuRh", "space_group": "Fm-3m", "share_of_atoms": 0.333, "formation_energy_eV_per_atom": -0.853, "structure_is_from": "the Materials Project"}], "energy_above_that_mixture_meV_per_atom": 1}, "structure": {"cell": {"a": 3.199, "c": 9.585}, "sites": [["Sc", "1a", 0, 0, 0], ["Sc", "2g", 0, 0, 0.3294], ["Ru", "2h", 0.5, 0.5, 0.1677], ["Rh", "1d", 0.5, 0.5, 0.5]], "relaxed_in": "r²SCAN", "before_relaxation": {"source": "a calculated one from the Open Quantum Materials Database", "space_group": "P4/mmm", "cell": {"a": 3.211, "c": 9.628}, "sites": [["Sc", "1a", 0, 0, 0], ["Sc", "2g", 0, 0, 0.3287], ["Ru", "2h", 0.5, 0.5, 0.1674], ["Rh", "1d", 0.5, 0.5, 0.5]]}}, "notes_on_the_results": {"notes": ["Another structure of this formula, one built by analogy with a form of Sc₃RhIr₂, in space group P-3m1, lies 2 meV per atom below the crystal, which counts as a tie, and has nearly the same volume.", "The relaxed crystal is itself among the listed phases, one from OQMD.", "No lower state came from starting with parallel or opposed spins."]}, "run_times": {"relaxation_and_ground_state": ["The learned potential PET-MAD, first guess at the structure, which DFT may not use (6 atoms): 22 s on 4 vCPUs (AMD EPYC).", "r²SCAN single point, 13 runs: from 6 s (6 atoms, 324 k-points, light settings) to 24 s (12 atoms, 192 k-points, spin-polarised, light settings) on 4 vCPUs (AMD EPYC), summing to 3.1 min.", "r²SCAN relaxation (6 atoms, 384 k-points, 4 steps): 12 s on 4 vCPUs (AMD EPYC).", "r²SCAN relaxation (6 atoms, 968 k-points, 4 steps): 8 s on 16 vCPUs (AMD EPYC).", "r²SCAN single point with band energies (6 atoms, 432 k-points, bands at 234 k-points): 20 s on 4 vCPUs (AMD EPYC).", "Together these used 18 vCPU-minutes."]}}